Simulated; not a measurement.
{"formula": "Y2V2O7", "space_group": "Fd-3m", "property": "magnetic ordering temperature, exchange couplings and magnons", "method": {"name": "r²SCAN+U (U = 1 eV on V) fit to collinear orders' energies, with a classical Monte Carlo", "program": "The DFT code and UppASD 6.0.2", "known_error": "On oxides and fluorides with a U it was mostly too low, and came within a quarter of the measured ordering temperature for 7 of 9 in our first test but only 1 of 11 in a second, where it gave 0.1 to 2 times the measured one, and it was far too high for a ferromagnetic iodide."}, "notes": ["The couplings are from the energies of collinear orders, with the relaxed crystal held. 10 runs were made, in cells of up to 44 atoms. The k-meshes have 32 to 64 points.", "The magnons are from linear spin-wave theory without anisotropy.", "The Curie–Weiss temperature is much rougher than an ordering temperature, and can have the wrong sign where couplings compete.", "A coupling's neighbours are the number of such pairs that an atom of its first site has, on average.", "With the same couplings, quantum spins S would have mean-field and Curie–Weiss temperatures (S + 1)/S times as large as these classical ones.", "With a U the couplings and magnons may still be too strong. Classical spins order too low, which can hide that in the temperature.", "The remaining notes are on the crystal's structure and ground state.", "r²SCAN+U can choose the wrong magnetic order, or give one to a crystal that really has none.", "A U can give moments to a compound with one d electron that really has none, as it does the metal SrVO₃, and VO₂, whose ions really pair."], "caution": "The crystal's structure or ground state is in some doubt; see the notes after the results.", "values": {"curie_temperature_K": 59, "mean_field_temperature_K": 85, "curie_weiss_temperature_K": 85, "model_keeps_the_order": true, "magnon_bandwidth_meV": 58, "spin_wave_stiffness_meV_Å2": 105, "exchange_stiffness_pJ_per_m": 0.68, "mean_spins_with_what_they_induce_μB": {"V": 1.0}, "chief_couplings": [{"pair": "V–V", "distance_Å": 3.54, "neighbours": 6, "J_meV": 3.47}, {"pair": "V–V", "distance_Å": 6.12, "neighbours": 12, "J_meV": 0.02}, {"pair": "V–V", "distance_Å": 7.07, "neighbours": 12, "J_meV": 0.08}]}, "structure": {"origin_choice": 2, "cell": {"a": 10.002}, "sites": [["Y", "16c", 0, 0, 0], ["V", "16d", 0.5, 0.5, 0.5], ["O", "8a", 0.125, 0.125, 0.125], ["O", "48f", 0.4201, 0.125, 0.125]], "relaxed_in": "r²SCAN+U (U = 1 eV on V)", "starting_structure": "a calculated one from the Materials Project"}, "measured": ["The measured magnetic order is ferromagnetic, at 1.8 K, by magnetometry, on a film (Anderson et al., arXiv:2603.05717, 2026).", "The measured Curie temperature is 68 K, on a bulk sample (quoted by Anderson et al., arXiv:2603.05717, 2026).", "A real order can be non-collinear, or repeat over a longer distance than any of the few arrangements that are calculated."], "ground_state": {"method": "r²SCAN+U", "program": "dft", "energy_above_hull_meV_per_atom": 40, "magnetic_order": "ferromagnetic"}, "notes_on_the_results": {"notes": ["They are fitted to E = −Σ J e·e over pairs of unit vectors, so a positive J favours parallel spins. There are 4 couplings, out to 7.1 Å, which take in those of longer bonds. The fit misses the energies by 0.01 meV per spin, where those energies span 15 meV per spin.", "All of one atom's couplings add up to: V +22.0 meV.", "In the model this order is stable against every small turn, so no spiral, canting or other order lies lower.", "The remaining notes are on the crystal's structure and ground state.", "Learned potentials relaxed some other structures of this formula and put them higher, and DFT didn't calculate them, so one may still be lower."]}, "run_times": {"this_property": ["r²SCAN+U single point, 3 runs (22 atoms, 4×4×4 k-mesh, spin-polarised): 12 to 26 s each on 4 vCPUs (AMD EPYC), summing to 56 s.", "r²SCAN+U single point, 7 runs (44 atoms, spin-polarised): from 31 s (32 k-points) to 90 s (36 k-points) on 16 vCPUs, summing to 7.0 min.", "UppASD, classical Heisenberg Monte Carlo temperature scan with the model's ground state and spin waves (4 spins and 60 couplings per cell, supercells of some thousands of spins): 16 s on 16 vCPUs (Intel Xeon).", "Together these used 2.0 vCPU-hours."]}}